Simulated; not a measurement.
{"formula": "La4AgN", "space_group": "Pmmn", "property": "Bader charges", "method": {"name": "r²SCAN, with Bader's analysis of the density", "program": "our DFT code", "known_error": "In our tests on over 100 crystals, our DFT code's and VASP's mean charges of an element differed by 0.01 e in the median, and by about 0.3 e at most, in perchlorates, where our DFT code's match a calculation with all the electrons."}, "notes": ["Sites are numbered by element in the order of the structure's list, and are given only where an element's atoms differ by 0.05 e or more.", "A Bader charge is not an oxidation state: in a salt it's usually smaller, and in an alloy it also counts how the atoms share the space.", "Our own script averages the atoms' charges, and gives any maximum of the density on a bond between two like atoms of a non-metal or metalloid to those atoms.", "Electrons between the atoms, as in an electride, count as an atom's unless the density has a maximum there."], "structure": {"origin_choice": 2, "cell": {"a": 5.417, "b": 9.578, "c": 7.231}, "sites": [["La", "2a", 0.25, 0.25, 0.116], ["La", "2b", 0.25, 0.75, 0.1998], ["La", "4e", 0.25, 0.5475, 0.7057], ["Ag", "2a", 0.25, 0.25, 0.5339], ["N", "2b", 0.25, 0.75, 0.8805]], "relaxed_in": "r²SCAN", "starting_structure": "a calculated one from the Alexandria database"}, "values": {"mean_charges_e": {"La": 0.9, "Ag": -1.81, "N": -1.79}, "charges_of_unlike_sites_e": {"La1": 0.71, "La2": 1.0, "La3": 0.94}, "mean_basin_volumes_Å3": {"La": 33.2, "Ag": 39.0, "N": 15.8}}, "ground_state": {"method": "r²SCAN", "program": "our DFT code", "energy_above_hull_meV_per_atom": 78, "magnetic_order": "none"}, "run_times": {"this_property": ["Our DFT code, r²SCAN single point with Bader charges (12 atoms, 240 k-points): 20 s on 16 vCPUs (Intel Xeon)."]}}